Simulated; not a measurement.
{"formula": "Ca2LaNbO6", "space_group": "R3", "property": "refractive index and optical absorption", "method": {"name": "r²SCAN by independent particles, moved to HSE06's gap, without excitons, local fields, phonons or spin–orbit coupling", "program": "dft", "known_error": "In our tests on 54 crystals with direct gaps over 1.2 eV, it missed the refractive index measured below the gap by 3% on average, while Abbe numbers were about a quarter too high, and absorption near the edge was often only half the measured."}, "notes": ["r²SCAN misplaces the f levels of La, so the transitions from or to them are unreliable.", "The onsets share the error of HSE06's gap. In our tests on 35 oxides of early transition metals to which it gave over 4 eV, HSE06's gap was always wider than the measured one, mostly an edge of absorption, by 1.0 eV on average.", "Coordinates of k are in the reciprocal axes of the conventional cell.", "The remaining notes are on the crystal's structure and ground state.", "The crystal lies 60 meV per atom above another structure of this formula, one built by analogy with a form of Ca₂NdNbO₆, in space group Pc.", "In a wide-gap oxide of Ti, V, Nb, Ta, Mo or W, the gap in r²SCAN is typically 0 to 15% below the measured edge of absorption, by our tests."], "caution": "Some of these results are doubtful; see the notes after them.", "values": {"refractive_index_at_long_wavelengths": 1.99, "electronic_permittivity": 3.95, "refractive_index_at_589_nm": 2.03, "refractive_index_at_589_nm_by_polarisation": {"across c": 2.05, "along c": 1.99}, "birefringence_at_long_wavelengths": 0.051, "birefringence_at_589_nm": 0.055, "abbe_number": 33, "onset_of_direct_absorption_at_1_per_μm_eV": 5.41, "onset_above_band_gap_eV": 0.09, "onset_of_direct_absorption_at_10_per_μm_eV": 5.45, "direct_absorption_at_589_nm_per_μm": 0, "efficiency_of_an_ideal_solar_cell_0.5_μm_thick_by_direct_absorption_percent": 0.0}, "structure": {"cell": {"a": 5.771, "c": 14.967}, "sites": [["Ca", "3a", 0, 0, 0], ["Ca", "3a", 0, 0, 0.4956], ["La", "3a", 0, 0, 0.2241], ["Nb", "3a", 0, 0, 0.71], ["O", "9b", 0.0163, 0.3926, 0.4383], ["O", "9b", 0.066, 0.6712, 0.2839]], "relaxed_in": "r²SCAN", "starting_structure": "a calculated one from the Alexandria database"}, "ground_state": {"method": "r²SCAN", "program": "dft", "energy_above_hull_meV_per_atom": 60, "magnetic_order": "none"}, "notes_on_the_results": {"notes": ["Every transition is moved up by 1.11 eV, which makes the least direct gap 5.41 eV, as in HSE06. The band gap in HSE06 is 5.33 eV, and without phonons nothing is absorbed between the two.", "The transition across r²SCAN's least direct gap, at a point near k = (0.34, −0.02, 0.12), is weak: its Kane energy 2|p|²/m is 0.13 eV, as a mean over polarisations (0.17 across c and 0.06 along c). No transition at that point up to 3.0 eV higher has a mean Kane energy of 1 eV. But absorption is strong just above that gap, so the transition across the least direct gap doesn't describe the edge.", "Up to 12 eV, the mean ε₂, smoothed, has peaks of 5.7 at 6.6 eV, 4.8 at 9.1 eV and 4.8 at 10.7 eV.", "Spin–orbit coupling, which is left out, narrows the band gap by 0.06 eV, and may move the onsets by as much."]}, "run_times": {"this_property": ["HSE06 single point with band energies (10 atoms, 50 k-points, bands at 8 k-points): 24 s on 16 vCPUs (AMD EPYC).", "r²SCAN single point with independent-particle optics, 2 runs (10 atoms, 5×5×5 k-mesh): 13 s (1 k-point for the optics, 46 empty bands) and 4.7 min (59 empty bands) on 4 vCPUs (AMD EPYC).", "Together these used 26 vCPU-minutes."]}}